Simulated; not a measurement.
{"formula": "NiZrF6", "space_group": "Fm-3m", "property": "refractive index and optical absorption", "method": {"name": "r²SCAN+U by independent particles, moved to HSE06's gap, without excitons, local fields, phonons or spin–orbit coupling", "program": "dft", "known_error": "We have no test on magnets, and in our tests on 54 other crystals with direct gaps over 1.2 eV, it missed the refractive index measured below the gap by 3% on average."}, "notes": ["In a magnet one shift for all transitions is crude, and those within an ion's own shell, which colour many such crystals, are missing.", "The onsets share the error of HSE06's gap. In our tests on 44 magnetic insulators of 3d metals, HSE06 missed the measured gap, mostly an edge of absorption, by 0.7 eV on average, and was usually too wide.", "The remaining notes are on the crystal's structure and ground state.", "In our tests on five chlorides and bromides, the gap in r²SCAN with a U was up to 1.5 eV too narrow. We have tested no fluoride, whose gap may be several eV too narrow.", "r²SCAN+U can choose the wrong magnetic order, or give one to a crystal that really has none."], "values": {"refractive_index_at_long_wavelengths": 1.46, "electronic_permittivity": 2.13, "refractive_index_at_589_nm": 1.47, "abbe_number": 63, "onset_of_direct_absorption_at_1_per_μm_eV": 7.16, "onset_above_band_gap_eV": 0.54, "onset_of_direct_absorption_at_10_per_μm_eV": 7.24, "direct_absorption_at_589_nm_per_μm": 0, "efficiency_of_an_ideal_solar_cell_0.5_μm_thick_by_direct_absorption_percent": 0.0}, "structure": {"cell": {"a": 8.011}, "sites": [["Ni", "4a", 0, 0, 0], ["Zr", "4b", 0.5, 0.5, 0.5], ["F", "24e", 0.249, 0, 0]], "relaxed_in": "r²SCAN+U (U = 2.4 eV on Ni)", "starting_structure": "a calculated one from the Materials Project"}, "ground_state": {"method": "r²SCAN+U", "program": "dft", "energy_above_hull_meV_per_atom": 23, "magnetic_order": "antiferromagnetic"}, "notes_on_the_results": {"notes": ["Every transition is moved up by 1.08 eV, which makes the least direct gap 6.62 eV, as in HSE06. That is also its band gap.", "The transition across r²SCAN+U's least direct gap is forbidden or nearly so: its Kane energy 2|p|²/m is under 0.01 eV. The first transition at that point whose mean Kane energy is 1 eV or more lies 2.76 eV higher.", "Direct absorption that is under 1 per μm, but can still matter in a thick piece, begins at the least direct gap of 6.62 eV.", "The polarisations' onsets lie close together: their spread, from where one reaches 1 per μm to where all do, is 0.02 eV.", "Up to 14 eV, the mean ε₂, smoothed by 0.1 eV, has 5 peaks, of which the lowest in energy and the most prominent are 1.3 at 7.5 eV, 1.0 at 8.3 eV, 4.7 at 9.4 eV and 2.3 at 11.7 eV."]}, "run_times": {"this_property": ["HSE06 single point with band energies (16 atoms, 25 k-points, bands at 4 k-points, spin-polarised): 24 s on 16 vCPUs (AMD EPYC).", "r²SCAN+U single point with independent-particle optics (16 atoms, 256 k-points, 149 bands, k·p interpolation between the k-points, spin-polarised): 41 s on 16 vCPUs (AMD EPYC).", "r²SCAN+U single point with independent-particle optics (16 atoms, 256 k-points, 1 k-point for the optics, 56 empty bands, spin-polarised): 26 s on 16 vCPUs (AMD EPYC).", "Together these used 24 vCPU-minutes."]}}